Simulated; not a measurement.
{"film": "amorphous Ga–Zn oxide (Ga:Zn = 1:2)", "defect": "an oxygen vacancy", "series": "Oxygen vacancies in amorphous Ga–Zn oxide (Ga:Zn = 1:2), from site to site", "method": "Plane-wave PAW DFT in our DFT code, at the one k-point (¼, ¼, ¼) and at the film's own fixed lattice. r²SCAN found the structures, with the middle of a smooth cutoff at 330 eV in the searches and then at 540 eV. HSE06, DD-PBE0 and HISS are single points at those structures, at 510 eV. DD-PBE0 has 1/ε∞ = 0.302 of exact exchange, by the film's calculated ε∞, and HISS is a double range-separated hybrid. An even number of electrons was relaxed without spin, and then tested for a lower magnetic state in r²SCAN, but in the hybrids only at saddles with a narrow gap. \"HSE06, relaxed\" is no single point, but has each structure converged again in HSE06. At each charge DFT relaxed starting structures about the site, and for a full shell that stayed there a learned potential proposed more. The lowest form at the site was taken, which needn't be the lowest in the cell. Where hops were searched, it then settled, step by step, into any lower minimum that it reaches with its electrons kept, either over less than 0.2 eV or, if that minimum is no hop away, by a way no higher than its lowest hop. Values are for the settled form unless they say otherwise. A vacancy lies at that O site of the perfect film which is left over when all O are matched to those by the least movement, so it can move while trapped electrons stay on some of the same metals. An ionised one often settles at another site, and its main level then includes that move. Annealing, which wasn't done, would let an ionised one find lower sites and the glass close up further about it, and so raise its levels. A formation energy has the Fermi level at the conduction edge, counts O from ½O₂ and H from ½H₂ at rest, and has Kumagai and Oba's correction for a charge's images. A level (q/q′) is the Fermi level at which those charges tie. Levels are counted from the same method's conduction edge in the perfect cell, with its atoms at rest, so a negative one is in the gap and a positive one in the band. That edge is at Γ, from a 2×2×2 mesh. Electrons that spread over more than a quarter of the atoms are the band's, and give no value. Atoms' shares and charges, lengths and harmonic wavenumbers are r²SCAN's. A free energy adds the ideal gas and three modes for each atom that comes or goes, and no other change in the film's vibrations or edges. To see whether the glass itself had relaxed, each full shell's form was undone, with any missing O put back in the best of up to 25 holes. A form one hop away wasn't, and may include such a gain. It's the end of one of the lowest few hops, and others may end lower. In, Ga and Zn count as bonded to O within 2.65, 2.35 and 2.5 Å, and to H within 2.45, 2.2 and 2.25. A bond to O is broken or made if it passes that by 0.15 Å on both sides. Coordinates are in Å from the O, the vacant site, the H or the middle of two H.", "film's_making": "The film is modelled by 7 cubic, periodic and stoichiometric cells of 156 atoms, with no surface and no hydrogen of their own. A learned potential cooled each from a melt, at 30 K/ps from 1,900 to 700 K, at no pressure. Most compositions were cooled more slowly, but those like this one then tend to crystallise. 1 more of this film's cells was dropped for beginning to crystallise. r²SCAN relaxed the cells to zero pressure, though a cube keeps a shear stress of about 1 GPa, and aged them: it put a vacancy (neutral, and +2) or a proton at each O, or a hydride beside each metal atom, relaxed, undid that and relaxed again, and kept any form that was over 0.04 eV lower with no O–O or metal–metal bond. A wider search can still find lower ones. A sputtered or ALD film isn't made so, and its structure may differ.", "known_errors": "At 34 sites r²SCAN's search was repeated with twice the effort and another seed. Of their 60 forms, 49 kept their energy within 0.05 eV. Seven came out lower, by up to 0.4 eV (about 30% of r²SCAN's gap), and four higher, by up to 0.75. Forms in five compositions were relaxed again in cells eight times as large, in r²SCAN at the lower cutoff and with no new search. Some bare vacancies then gave their electrons to the band, and fell by 0.4 to 1.5 eV (30% of r²SCAN's gap or more), so the small cell can hold forms that a film wouldn't. They were all three neutral ones whose filled level lay within 0.3 eV of the conduction edge, three of 13 from there to 0.7, and seven of nine at +1 within 0.6, but none of 13 deeper forms. With electrons kept at the defect, 39 levels moved by 0.05 eV (root mean square; 4% of that gap), and 81 formation energies by 0.06, but 20 others, in which more than five atoms move over 0.5 Å, by 0.18 (15%). At the same structures, 16 r²SCAN levels differed in VASP by 0.04 eV, and 40 formation energies by 0.07 (root mean squares; 3 and 5% of the gap). From each method's conduction edge, 29 levels lay on average 0.57 eV higher in r²SCAN than in the RPA with G₀W₀'s edge, and 0.40 higher in HSE06 (19 and 14% of G₀W₀'s gap). DD-PBE0's and HISS's differed from the RPA's by 2 and 5% of it (root mean squares), though their gaps are 17% wider. Where the ionised vacancy barely stays at its site, how far it settles depends on the search. ", "lab_check": "We found no measured thermodynamic level or formation energy of this defect in an amorphous film, so those and their trends with composition are unchecked. In crystalline ZnO, each method makes the vacancy deep, with no stable +1 charge, as is observed. Its filled level's depth there was 32% (1.0 eV) less than its absorption peak's energy in HSE06, which misses our bar of 0.8 eV, and 9 to 11% less in DD-PBE0 and HISS. With no bar set, 53 neutral vacancies' filled levels in amorphous InGaZnO₄ were compared with the mean optical depths of states in two sorts of transistor, which were put down to vacancies only by comparison with DFT. On average HSE06's were 17 and 31% too shallow, DD-PBE0's 36 and 13% too deep, and HISS's within 15%. HSE06's gap of amorphous InGaZnO₄ is 21% under measured ones, and DD-PBE0's and HISS's are 8 to 9% over.", "cell": {"atoms": "Ga24 Zn48 O84", "side_Å": 12.67, "film's_density_g/cm³": 5.14}, "site": "cell 5, site 138 (GaZn3), an O that was chosen at random, apart from its cell's others", "that_O_in_the_perfect_film": {"its_metals_(and_how_many_O_each_has)": "Ga at 1.90 Å (5 O), Zn at 1.96 Å (4 O), Zn at 2.02 Å (4 O), Zn at 2.12 Å (4 O)", "Bader_charge_e": -1.3, "electron's_potential_energy_over_the_mean_at_O_eV": -0.48, "atoms_within_3.5_Å_xyz": "O 0.00 0.00 0.00; Ga -1.62 0.46 -0.88; Zn 0.09 -1.29 1.47; Zn 1.77 0.27 -0.93; Zn 0.21 1.73 1.21; O -1.55 2.20 0.38; O 0.11 0.50 2.84; O 1.90 2.23 -0.70; O -1.74 -1.09 -2.23; O 1.62 -0.75 -2.52; O -3.19 -0.20 -0.10; O -1.41 -2.01 2.34; O 3.37 -0.38 0.02; O 1.81 -1.79 2.25; O -1.95 1.71 -2.23; Zn -0.14 -1.46 -3.17"}, "cell's_gap_eV": {"r²SCAN": 1.56, "HSE06": 2.77, "DD-PBE0": 3.98, "HISS": 3.66, "HSE06, relaxed": 2.79}, "calculated_static_permittivity_in_the_correction": 10.6, "charges": [{"charge": "+2", "starting_structures": "28, of which 2 went to another place or bonding", "film's_change": {"furthest_move": "Ga by 1.09 Å", "move_over_0.5_Å": "3 Ga, 7 O and 9 Zn", "bonds_broken": "2 Ga–O and 5 Zn–O", "bonds_made": "2 Ga–O and 9 Zn–O"}, "atoms_within_3.5_Å_xyz": "Ga -1.79 0.75 -0.83; O -1.24 -0.85 -1.57; Zn 2.19 0.05 -0.92; Zn 0.41 1.99 1.28; O 1.84 1.59 -0.03; O -1.39 2.09 0.43; Zn 0.09 -1.18 2.29; O 0.51 0.67 2.77; O 1.72 -0.68 -2.54; O -3.28 0.00 0.00; Zn -0.13 -1.33 -3.04; O -1.56 -1.89 2.29", "formation_energy_eV": {"r²SCAN": 4.67, "HSE06": 5.05, "DD-PBE0": 6.14, "HISS": 6.15, "HSE06, relaxed": 5.07}, "of_which_the_images'_correction_in_r²SCAN_eV": 0.28, "a_lower_form_one_hop_away": {"hop": "the vacancy moves", "barrier_in_r²SCAN_eV": 1.19, "formation_energy_eV": {"r²SCAN": 4.19, "HSE06": 4.59, "DD-PBE0": 5.65, "HISS": 5.56, "HSE06, relaxed": 4.6}}}, {"charge": "+1", "starting_structures": "5, of which 2 gave electrons to the conduction band", "trapped_electrons": {"of_the_highest_filled_level": "Ga with 4 O has 32% (and gains 0.48 e), Zn with 3 O has 4% (and gains 0.08 e)", "closest_of_those_metals": "Ga–Zn at 3.99 Å, against 3.40 in the perfect film"}, "film's_change": {"furthest_move": "Ga by 1.07 Å", "move_over_0.5_Å": "1 Ga, 3 O and 4 Zn", "bonds_broken": "1 Ga–O and 2 Zn–O", "bonds_made": "1 Ga–O and 4 Zn–O"}, "trapped_electrons'_Kohn–Sham_level_eV": {"r²SCAN": -0.6, "HSE06": -1.13, "DD-PBE0": -2.16, "HISS": -1.59, "HSE06, relaxed": -1.23}, "formation_energy_eV": {"r²SCAN": 5.06, "HSE06": 5.24, "DD-PBE0": 5.82, "HISS": 5.95, "HSE06, relaxed": 5.25}, "of_which_the_images'_correction_in_r²SCAN_eV": 0.07}, {"charge": "0", "starting_structures": "32, of which 2 gave electrons to the conduction band", "trapped_electrons": {"of_the_highest_filled_level": "Zn with 3 O has 13% (and gains 0.41 e), Zn with 3 O has 13% (and gains 0.36 e), Ga with 4 O has 12% (and gains 0.46 e)", "closest_of_those_metals": "Zn–Zn at 2.71 Å, against 3.32 in the perfect film"}, "film's_change": {"furthest_move": "O by 0.66 Å", "move_over_0.5_Å": "1 O and 1 Zn", "bonds_broken": "2 Zn–O", "bonds_made": "2 Zn–O"}, "atoms_within_3.5_Å_xyz": "Zn 1.46 0.14 -0.67; Zn 0.11 -1.00 1.38; Ga -1.53 0.42 -0.85; Zn 0.32 1.95 1.20; O -1.47 2.15 0.39; O 0.30 0.65 2.72; O 1.72 2.21 -0.52; O 1.58 -0.72 -2.39; O -1.74 -1.12 -2.23; O -3.18 -0.15 -0.10; O -1.32 -1.92 2.20; O 3.29 -0.29 0.05; O 1.79 -1.72 2.26; O -1.91 1.68 -2.22; Zn -0.14 -1.44 -3.17", "trapped_electrons'_Kohn–Sham_level_eV": {"r²SCAN": -1.31, "HSE06": -2.06, "DD-PBE0": -3.12, "HISS": -2.59, "HSE06, relaxed": -2.0}, "formation_energy_eV": {"r²SCAN": 4.38, "HSE06": 4.23, "DD-PBE0": 4.37, "HISS": 4.74, "HSE06, relaxed": 4.22}, "a_lower_form_one_hop_away": {"hop": "the vacancy moves", "barrier_in_r²SCAN_eV": 1.15, "formation_energy_eV": {"r²SCAN": 3.53, "HSE06": 3.39, "DD-PBE0": 3.5, "HISS": 3.82, "HSE06, relaxed": 3.37}}}], "level_(+2/0)_from_the_conduction_edge_eV": {"r²SCAN": -0.15, "HSE06": -0.41, "DD-PBE0": -0.89, "HISS": -0.7, "HSE06, relaxed": -0.42}, "that_level_with_the_lower_forms_one_hop_away_eV": {"r²SCAN": -0.33, "HSE06": -0.6, "DD-PBE0": -1.07, "HISS": -0.87, "HSE06, relaxed": -0.61}, "stable_charge_at_the_conduction_edge,_before_any_hop": {"r²SCAN": "0", "HSE06": "0", "DD-PBE0": "0", "HISS": "0", "HSE06, relaxed": "0"}, "those_methods_agree_on_it": true, "levels_with_every_charge_at_the_chosen_site_eV": {"(+2/+1)": {"r²SCAN": 0.38, "HSE06": 0.19, "DD-PBE0": -0.32, "HISS": -0.2, "HSE06, relaxed": 0.18}, "(+1/0)": {"r²SCAN": -0.68, "HSE06": -1.01, "DD-PBE0": -1.45, "HISS": -1.21, "HSE06, relaxed": -1.03}}, "correlation_energy_U_there,_the_second_electron's_level_less_the_first's_eV": {"r²SCAN": -1.06, "HSE06": -1.2, "DD-PBE0": -1.13, "HISS": -1.01, "HSE06, relaxed": -1.21}, "notes": ["At charge +2, the film doesn't go back once the defect is undone, but in r²SCAN stays 0.42 eV over where it began.", "At charge +1, in r²SCAN, the highest filled level lies over the conduction edge or within 0.6 eV of it, so in a larger cell the band may take its electrons."], "note_on_the_runs": "A run of rough relaxations has up to four, with the time of all and the steps of the longest.", "run_times": ["rough r²SCAN relaxations of a search, in our DFT code, 38 runs (155 to 156 atoms): 55 to 2,144 s each on 4 vCPUs (AMD EPYC, Intel Xeon).", "relaxations with a learned potential, and not DFT, 2 runs (155 atoms): 7 s each on one shared H100.", "r²SCAN relaxation and single point, in our DFT code, 6 runs (155 to 156 atoms): 117 to 934 s each on 8 vCPUs (AMD EPYC, Intel Xeon).", "single points in HSE06, DD-PBE0, HISS, with the search for lower states, in our DFT code, 3 runs (155 to 156 atoms): 43 to 47 s each on one H100.", "HSE06 relaxation and single point, in our DFT code, 3 runs (155 to 156 atoms): 20 to 31 s each on one H100.", "single points in HSE06, DD-PBE0, HISS, with the search for lower states, in our DFT code (155 atoms): 8,333 s on 16 vCPUs (AMD EPYC 9755).", "HSE06 relaxation and single point, in our DFT code (155 atoms): 2,688 s on 16 vCPUs (Intel Xeon 6975P-C).", "the molecule O₂ in each method, in our DFT code (2 atoms): 43 s on one H200.", "r²SCAN force constants by finite differences, in our DFT code (156 atoms): 239 s on 8 vCPUs (AMD EPYC).", "single points in r²SCAN, HSE06, DD-PBE0, HISS, with the search for lower states, in our DFT code (156 atoms): 116 s on one H100.", "single points in HSE06, with the search for lower states, in our DFT code (156 atoms): 42 s on one H100."]}